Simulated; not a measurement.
{"fragment": "RuO4", "formula": "RuO4", "covered_by": "O*, 12 in the cell, or 12.3 a nm²", "face": "CsCl-type RuSi(110)", "about": "Part of a network of reactions for the thermal atomic layer deposition of RuSi on itself. The slab was cut from the crystal at rev-vdW-DF2's lattice (a = 2.931 Å), and is 6.3 Å thick, with its lowest 50% of atoms held and Ru and Si outermost. In rev-vdW-DF2 it had the lowest surface energy of 8 endings of 5 low-index faces that aren't polar, each in its smallest cell, at chemical potentials midway between those of the film's equilibria with its two neighbouring solids. In rev-vdW-DF2's tests of this slab with Cl, CO and an adatom, a finer k-mesh than the energies' moved an energy of adsorption by up to 0.03 eV (1.5%), a wider cell (where the site was the same) by 0.02 eV (1.1%), and more held layers by 0.04 eV (2.2%), where the percentages are of those energies' mean size. The film is taken to be this form of the crystal, though it may grow in another, or be amorphous.", "method": "Plane-wave PAW DFT in our DFT code. rev-vdW-DF2 made the structures and vibrations, from starts that learned potentials proposed, and r²SCAN+rVV10, optB88-vdW and RPBE are single points on those structures. optB88-vdW is close kin to rev-vdW-DF2, so their agreement shows little. RPBE has no dispersion, so it binds large fragments too weakly, to the slab and to each other. A star marks what is adsorbed. Energies are electronic, with no zero-point energy unless they say so. PET-MAD ran with D3 dispersion. The slab is Ru32Si32, with its lowest 32 atoms held, in a cell of 0.97 nm² by 22.5 Å, with a dipole correction. Its k-mesh is 2×2 shifted for structures and 3×3 for energies, which are extrapolated from a Gaussian smearing of 0.2 eV. Each energy had a search for lower electronic states. rev-vdW-DF2's also tested for a magnet, and the other methods have spin only where it found one. In a bond or a structure the slab's atoms are marked (s) and the layer's (l), and z is from the slab's highest atom under the layer alone. Atoms count as bonded within 1.22 times the sum of their covalent radii plus 0.1 Å, and hollows of different stacking aren't told apart. Wavenumbers are with the slab held still, so by the reduced mass the stretch of a bond to one of its atoms is too low, by up to about half where that atom is much the lighter. The layer is held still too, so the stretch of a heavy atom's bond to one of its light atoms can be several times too low. The layer's copies are spectators, and whatever the equation names is added to them. Every structure has that same count, which stay whole on the slab but are arranged anew, and its energy is taken against the layer alone, as its own search arranged it, which needn't be the lowest way. What is added can squeeze the spectators into the rest of a small cell, which can cost more than on a wide face at this coverage. Only a metal atom that is added, bare or in a complex, may bond to spectators, and not if one of its ligands is their like. Any other bond to one counts as another species, and so as another step. Whether such a layer would form, or last at a process's temperature, isn't tested here.", "the_layer_alone_in_rev-vdW-DF2": {"copies_by_their_bonds": {"O to 2 Si": 6, "O to 2 Ru and 1 Si": 4, "O to 1 Ru and 2 Si": 2}, "it_rebuilds_the_face": "It moves atoms of the slab by up to about 1.5 Å."}, "known_errors": ["Against 9 binding energies of H, O and small molecules on Ru, Rh and Ir, derived from measurements, the mean absolute error was 0.33 eV (29% of the mean size) in rev-vdW-DF2, 0.49 (43%) in r²SCAN+rVV10, 0.33 (29%) in optB88-vdW and 0.29 (25%) in RPBE. In rev-vdW-DF2, all of them were too strong. RPBE's error is mostly that of NH₃ and two alkanes, which it binds too weakly or not at all. In rev-vdW-DF2, 7 differences between them of over 0.2 eV (0.61 on average) were 25% off, and 100% had the right sign. So rev-vdW-DF2 missed our pass mark (0.2 eV and 25%, with differences under 50% off and 85% right in sign). Trends between faces are barely tested. No measured case had a halogen, a precursor or a large ligand, or was on Mo or a compound.", "In all 26 whole reactions that were checked against tabulated enthalpies (of metal halides, carbonyls and RuO₄), all four methods put the way from the gaseous precursor to the film too far uphill, by a mean 1.6 to 1.9 eV a molecule (47% to 57% of the mean size). Their spread doesn't show this error, and how it's shared among the steps is unknown.", "That check is of clean faces. Among spectators only two values were checked, water's binding among O on Ru and CO's barrier to burning among O on Rh (with 0.44 of a layer, against the measured 0.5), and the mean absolute error was 0.18 eV (20% of the mean size) in rev-vdW-DF2, 0.33 (37%) in r²SCAN+rVV10, 0.18 (21%) in optB88-vdW and 0.27 (30%) in RPBE. These are too few for a pass.", "A lower arrangement may exist. A fragment that is no step's reactant has seldom had such a start.", "Of 161 random states and tops on covered faces, a search twice as long from another seed found one lower by over 0.1 eV for 29 (18%), by 1.12 eV at most, and only a higher one for 25. It found one for 1 of the 2 that had none.", "In 14 random cases with no spin in the narrower cells, VASP's r²SCAN+rVV10 gave the saddles' heights over their two ends within 0.008 eV of this program's on average (1.0% of their mean size), and 0.04 eV at worst."], "search": "The learned potential PET-MAD relaxed 112 starts, and then 64 changes to the lowest. The starts brought the free molecule down onto the layer or into a hole in it, or took its poses from the clean face, so a lower form may lie behind a barrier. Some were set aside, as one of the slab's atoms left its site (18 starts); two spectators came within bonding distance (6 starts); it bonded to a spectator (3 starts); it broke up (2 starts). Another learned potential relaxed the lowest again. DFT relaxed 4 of the proposed structures.", "reaction": "RuO4(g) → RuO4*", "its_energy_eV": {"covered": {"rev-vdW-DF2": -4.31, "r²SCAN+rVV10": -5.81, "optB88-vdW": -4.64, "RPBE": -2.01, "range": "3.80 eV, 91% of their mean size (1.50 eV without RPBE)", "signs": "agree"}, "clean": {"rev-vdW-DF2": -4.74, "r²SCAN+rVV10": -5.44, "optB88-vdW": -5.25, "RPBE": -3.15}}, "rise_from_the_clean_face_eV": {"rev-vdW-DF2": 0.43, "r²SCAN+rVV10": -0.37, "optB88-vdW": 0.62, "RPBE": 1.14, "range": "1.51 eV, 236% of their mean size (0.99 eV without RPBE)", "signs": "differ"}, "in_rev-vdW-DF2": {"bonded": "Ru to 2 Ru and 3 Si; O to 1 Si (×3); O to 2 Ru and 1 Si", "bonded_on_the_clean_face": "Ru to 1 Ru and 3 Si; O to 1 Si (×4)", "bonds_to_the_slab_Å": {"Ru1–Si(s)": [2.5, 2.85, 3.04], "Ru1–Ru(s)": [2.84, 2.88], "O2–Si(s)": [1.63], "O3–Si(s)": [1.63], "O4–Si(s)": [1.7], "O4–Ru(s)": [2.09, 2.15], "O5–Si(s)": [1.66]}, "own_bonds_Å": {"Ru1–O2": 1.95, "Ru1–O3": 1.96, "Ru1–O4": 2.37, "Ru1–O5": 1.91}, "bader_charge_e": -3.85, "bader_charges_e": {"Ru1": 1.12, "O2": -1.25, "O3": -1.26, "O4": -1.27, "O5": -1.18}, "work_function_eV": {"the_layer_alone": 5.86, "with_it": 6.03}, "moment_of_the_cell_μB": 0.87, "to_the_nearest_spectators_Å": ["O5–O(l) 2.63", "O3–O(l) 2.67", "O2–O(l) 2.68"], "structure_Å": "Ru1 0.00 0.00 0.81; O2 0.69 1.77 1.27; O3 -1.41 -1.27 1.28; O4 -1.67 1.16 -0.41; O5 1.44 -1.08 1.45; Si(s) -2.11 -2.05 0.03; Si(s) 2.18 -1.70 0.11; Si(s) -0.62 0.47 -1.56; Ru(s) 1.66 0.74 -1.43; Ru(s) -0.02 -1.81 -1.38; Si(s) 1.16 2.69 0.01; Ru(s) -3.41 0.61 -1.43; Ru(s) -1.80 3.06 -1.40; O(l) 3.83 -1.11 0.37; O(l) -3.45 -1.18 -0.44; O(l) -0.10 3.69 -0.43"}, "doubts": ["Some of these results are doubtful; see the notes after them."], "notes_on_the_results": {"doubts": ["RuO4*, with the layer, moves an atom of the slab by about 1.58 Å, so it doesn't simply lie on the face as that was cut.", "In rev-vdW-DF2 1 of 4 starts of RuO4* didn't stay as they were. The lowest of those moved an atom of the surface by 2.2 Å, 0.46 eV above the given state."]}, "run_times": ["a search for a fragment's layers with the learned potential PET-MAD (84 atoms): 2,364 s on 16 vCPUs (AMD EPYC).", "anneals by molecular dynamics, and relaxations with a learned potential, and not DFT (76 atoms): 105 s on one shared H100.", "relaxations with a learned potential, and not DFT, 2 runs (76 to 81 atoms): 2 to 3 s each on one shared H100.", "rev-vdW-DF2 relaxation of a slab in our DFT code, 8 runs (76 to 81 atoms): 70 to 635 s each on 16 vCPUs (AMD EPYC, Intel Xeon).", "rev-vdW-DF2 single point on a slab in our DFT code, with a search for lower electronic states, 5 runs (76 to 81 atoms): 40 to 373 s each on 16 vCPUs (AMD EPYC, Intel Xeon).", "a search for a fragment's poses with the learned potential PET-MAD (69 atoms): 802 s on 16 vCPUs (AMD EPYC).", "a search for a fragment's poses among spectators with the learned potential PET-MAD (81 atoms): 1,242 s on 16 vCPUs (AMD EPYC).", "r²SCAN+rVV10 single point on a slab in our DFT code, with a search for lower electronic states, 3 runs (76 to 81 atoms): 122 to 258 s each on 16 vCPUs (AMD EPYC, Intel Xeon).", "optB88-vdW single point on a slab in our DFT code, with a search for lower electronic states, 3 runs (76 to 81 atoms): 28 to 209 s each on 16 vCPUs (AMD EPYC).", "RPBE single point on a slab in our DFT code, with a search for lower electronic states, 3 runs (76 to 81 atoms): 27 to 183 s each on 16 vCPUs (AMD EPYC).", "rev-vdW-DF2 force constants of an adsorbate by finite differences in our DFT code (81 atoms): 630 s on 16 vCPUs (Intel Xeon).", "rev-vdW-DF2 relaxation with a molecule's height held in our DFT code, with the learned potential PET-MAD choosing the steps (81 atoms): 198 s on 16 vCPUs (AMD EPYC)."]}